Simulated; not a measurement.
{"title": "A matched pair for the selective deposition of Ru: RuCpEt(CO)₂, with SiMe₃(NMe₂) as the inhibitor, on TiN(100) and on SiO₂", "precursor": "RuCpEt(CO)₂ [dicarbonyl(cyclopentadienyl)(ethyl)ruthenium]", "inhibitor": "SiMe₃(NMe₂) [(dimethylamino)trimethylsilane]", "co-reactant": "H₂ [hydrogen]", "series": ["Selective deposition: each precursor, after SiMe₃(NMe₂) [(dimethylamino)trimethylsilane], on two surfaces. The first is bare TiN(100), and the second is amorphous SiO₂ with 4.1 OH per nm²", "Selective deposition: RuCpEt(CO)₂ [dicarbonyl(cyclopentadienyl)(ethyl)ruthenium], after each inhibitor, on two surfaces. The first is bare TiN(100), and the second is amorphous SiO₂ with 4.1 OH per nm²"], "method": "Plane-wave PAW DFT, on periodic slabs. Learned potentials quenched any glass and proposed the poses and paths, and r²SCAN+rVV10 refined the lowest, so it gives the structures, bond lengths and charges. The other functionals' energies are single points on those structures, with hybrids only where the slab has a gap. A lower pose or path may exist, and only a few sorts of first reaction were searched. On a layer those were up to three sorts at what is left of the surface, and one attack on the inhibitor.", "known_errors": "Such calculations failed our test of whether they predict a measured selectivity. A kinetic rule, which we fixed beforehand, turned their energies into a call of growth on one surface, on the other, or with no selectivity. It was right for 22 of 50 published cases (44%), where always saying “no selectivity” is right for 25. Of the 25 selective cases it got 6 and had 3 backwards, and it called 9 of the other 25 selective. Where all the functionals agreed it was right for 19 of 38. On 24 further cases it got 11, as does that same guess. This tests the slabs, the energies and that rule together, and says nothing of any one energy's accuracy. The simpler comparisons of rates that are given here weren't tested themselves, and neither they nor the methods' agreement should be read as a forecast of whether or where a film grows. Each surface is one small, ideal patch, which is taken to stay as it is. A rate is that of the most reactive site that was found, however scarce, so a face with few such sites can seem as reactive as one with many. Steps, grain boundaries, dirt, later reactions, the precursor's decomposition in the gas and the growth of nuclei are left out, so a ratio of first steps' rates isn't a film's selectivity. This method's transition states missed our check against measurements: r²SCAN+rVV10 put 18 of 19, mostly of small molecules on silicon and metals, lower against the gas than experiments do, and was off by 0.38 eV on average (76% of their mean size, or 3.7 decades in a rate at 250 °C), and rev-vdW-DF2 by 0.30 eV (59%). A second check judged r²SCAN+rVV10's mean errors by pass marks that we fixed beforehand. Its measurements are mostly of small molecules, and its desorptions mostly of weakly bound ones, near 200 K. The 55 free-energy barriers to desorption from metals were 22% off, mostly too high, which passes, but is no better than guessing one value for all (rev-vdW-DF2 was 30% off, mostly too low, and misses). Without Au and Ag r²SCAN+rVV10's error is 32%, which would miss. The 31 on bare oxides and graphite were 18% off, which passes (rev-vdW-DF2 was 29% off, and misses). The 20 prefactors of desorption were 1.5 decades off, mostly too high, which only just passes, but is no better than guessing one value for all. The 16 free-energy barriers to a first reaction on metals were 26% off, mostly too low, which misses (rev-vdW-DF2 was 26% off, mostly too low, and misses). The 14 free-energy barriers to a layer's decomposition on metals were 51% off, mostly too high, which misses, and is no better than guessing one value for all (rev-vdW-DF2 was 50% off, and misses). The worst was four times too high, in a perfect layer that left its fragments no free site, and 3 more layers gave no value. The 10 chances that a precursor reacts at a collision were 4.2 decades off, too high in 8, which misses, and is no better than guessing one value for all (rev-vdW-DF2 was 4.0 decades off, too high in 8, and misses). About half of those references are our estimates from the dose that saturates a face, whereas the calculation is for its best site. The 12 chances that H₂ or CH₄ reacts at a collision with a metal were 1.6 decades off, too high in 12, which passes (rev-vdW-DF2 was 1.0 decades off, too high in 10, and passes). The 43 full layers' densities were 27% off, which misses. On metals the outcome was right for 42 of 43 molecules that react on heating, and 18 of 27 that leave whole, which misses. Another 5 of its slowest cases hadn't ended. No rate was checked for a precursor of Mo, Ru or Hf, on a native oxide, or for any precursor on a layer. The SiO₂ slab isn't in its lowest form. The values here count from the slab as it was prepared, unless they say otherwise.", "definitions": "Energies are electronic ones, in eV, with no zero-point term. A binding energy, a top and a reaction energy count from the surface and the molecule apart, and are negative where they lie lower. A reaction's top is its highest saddle, or what stands in for one, and its products may lie higher still. Its barrier is that top above the whole molecule's bound state, as it's given. No barrier was searched between that state and the gas or a path's start, so the desorption barrier is taken as the binding's size. A reaction's values are those of the site where its path was followed, and its product may lie lower at another. A table of the fastest reaction's rates takes each method's own fastest at each temperature. But on a layer each reaction's way in from the gas was followed too, and gives the top where it's the harder step. A layer's loss counts from the intact layer, with any co-reactant apart. It's that of one of the better-held molecules, so a weaker one may go sooner, and the last ones later. A method that has no value for it is given r²SCAN+rVV10's in the fates. Those and the uptakes are a freshly dosed layer's, before any co-reactant. A star marks what is bound to the surface, and ·H a molecule or ligand that has taken up a hydrogen.", "rates": {"about": "Rates are by transition-state theory, from each named method's energies on r²SCAN+rVV10's structures, with a value for each temperature. The spread is the range of the methods' logarithms. rev-vdW-DF2 and optB88-vdW are close kin, so their agreement shows little. Gases are ideal, with their translation, rigid rotation, symmetry number and spin. Calculated vibrations are r²SCAN+rVV10's harmonic ones, of the whole molecule and of the surface's light atoms that it engages. A small imaginary one counts as real, and any under 50 cm⁻¹ is raised to that. Estimated vibrations come from a rule of ours, which turns a gas's rigid motions into soft vibrations and is fitted to calculated ones, so their prefactors are only typical ones. On 919 calculated states, most of them outside that fit, it misses the free energy's thermal part by 12% on average (about 13-fold in a rate at 280 °C), and by far more with bulky ligands, so it's shifted to match a like calculated state where there is one. For a bulky precursor that is bonded or reacting on an insulator's layer, that shift instead comes from fits of ours to how tightly its structure is held, made on about 4,000 calculated states. With each face left out in turn, they miss those states' thermal part by 5% on average (about threefold in a rate at 250 °C). They're less sure in the most crowded states, and at a top that is no saddle. Every site is taken to cover 0.2 nm², to match the calculated one, to ignore its neighbours and to trap each molecule that strikes it while it's empty. Desorption follows from that by detailed balance. “At once” marks a constant over kT/h, about 10¹³ s⁻¹, where this theory fails and no spread is given. A reaction's rate is how fast an unreacted site is converted for good, if that were its only reaction. A product can fall back until its by-product leaves, or until a further step uses it up, which is assumed to take a second. Only the time that a site spends unreacted is counted, so a rate can exceed that step's. A layer's group that leaves as a molecule counts as lost only once it's in the gas. An H atom that splits off an arriving molecule on a metal is assumed not to return. The rate includes the wait for a molecule, so it can't exceed the collisions, and methods that all reach that limit may still differ on the barrier. Tunnelling, other conformers and a weakly bound molecule's free gliding are left out, so the spread isn't the whole error. These are single steps on an ideal face, and not rates of growth.", "celsius": [150, 250, 350], "pressures_Pa": {"inhibitor": 100, "co-reactant": 100}}, "surfaces": {"TiN(100)": {"is": "bare TiN(100)", "work_function_eV": {"r²SCAN+rVV10": 2.79}}, "SiO₂": {"is": "amorphous SiO₂ with 4.1 OH per nm²", "note": "This is one patch of 1.5 nm² of one glass, whose sites differ from each other and from other patches'. It has strained small rings, and hollows about 5 Å deep.", "slab's_band_edges_from_the_vacuum_eV": {"r²SCAN+rVV10": {"highest_filled": -8.15, "lowest_empty": -1.93}, "HSE06-D3(BJ)": {"highest_filled": -9.09, "lowest_empty": -1.75}}}}, "precursor_on_the_clean_surfaces": {"TiN(100)": {"cell": "1.16 nm², 104 atoms before the gas, 3×3 k-points and 540 eV", "whole_molecule": {"held_by": "4 bonds between its C and the face's Ti and 2 bonds between its O and the face's Ti", "shortest_distances_Å": {"its C to the face's Ti": 2.24, "its O to the face's Ti": 2.13}, "its_most_stretched_bond": "C–O, by 7%", "bader_charge_of_the_bound_molecule_e": -1.21, "binding_energy_eV": {"r²SCAN+rVV10": -1.76, "rev-vdW-DF2": -1.28, "optB88-vdW": -1.52, "spread": "0.48 eV (27%)"}, "vibrations": "calculated", "desorption": {"log10_prefactor_per_second_at_250_C": 19.5, "log10_rate_constant_per_second": {"r²SCAN+rVV10": [-1.1, 2.9, 5.5], "rev-vdW-DF2": [4.6, 7.5, 9.4], "optB88-vdW": [5.1, 7.4]}}}, "fastest_reaction_by_r²SCAN+rVV10_at_250_C": {"equation": "RuCpEt(CO)₂ → Ru(C₅H₅)(CO)₂* + Et*", "doubts": ["Some of these results are doubtful; see the notes after them."], "sort": "scission of its Ru–Et bond", "lengths_at_its_top_Å": {"Ru–C, parting": 2.69}, "bader_charge_of_the_gas's_atoms_at_its_end_e": -1.23, "barrier_eV": {"r²SCAN+rVV10": 1.43, "rev-vdW-DF2": 1.22, "optB88-vdW": 1.23, "spread": "0.21 eV (15%)"}, "top_eV": {"r²SCAN+rVV10": -0.33, "rev-vdW-DF2": -0.06, "optB88-vdW": -0.29, "spread": "0.27 eV (82%)"}, "reaction_energy_eV": {"r²SCAN+rVV10": -2.45, "rev-vdW-DF2": -1.82, "optB88-vdW": -2.15, "spread": "0.63 eV (26%)"}, "vibrations": "calculated", "log10_prefactor_per_second_at_250_C": 15.3, "notes_on_the_results": {"doubts": ["Its reaction energy is that of a lower form of the product, to which no way was calculated."]}}, "log10_rate_of_the_fastest_reaction_per_site_per_second": {"rev-vdW-DF2": [0.1, 0.1, -0.3], "optB88-vdW": [0.6, 2.4, 1.9]}, "other_reactions": [{"equation": "RuCpEt(CO)₂ → RuC₉H₁₀O₂*, with new covalent bonds", "doubts": ["Some of these results are doubtful; see the notes after them."], "r²SCAN+rVV10": {"reaction_energy_eV": -1.43}, "notes_on_the_results": {"doubts": ["At 250 °C its product mostly falls back.", "Its saddle is very loose, or another motion's."]}}, {"equation": "RuCpEt(CO)₂ → Ru(C₅H₅)Et(CO)* + CO*", "doubts": ["Some of these results are doubtful; see the notes after them."], "r²SCAN+rVV10": {"reaction_energy_eV": -1.26}, "notes_on_the_results": {"doubts": ["At 250 °C its product mostly falls back.", "Its reaction energy is that of a lower form of the product, to which no way was calculated."]}}, {"equation": "RuCpEt(CO)₂ → C₉H₉O₂Ru* + H*, by C–H scission, with the H going to the face's N", "r²SCAN+rVV10": {"reaction_energy_eV": -0.49}, "notes_on_the_results": {"doubts": ["At 250 °C its product mostly falls back."]}}]}, "SiO₂": {"cell": "1.45 nm², 101 atoms before the gas, 1×1 k-points and 540 eV", "doubts": ["Some of these results are doubtful; see the notes after them."], "whole_molecule": {"held_by": "2 hydrogen bonds between its O and the face's H", "shortest_distances_Å": {"its O to the face's H": 1.78}, "bader_charge_of_the_bound_molecule_e": 0.03, "binding_energy_eV": {"r²SCAN+rVV10": -1.08, "rev-vdW-DF2": -0.96, "optB88-vdW": -1.32, "HSE06-D3(BJ)": -1.16, "ωB97M-V": -1.03, "spread": "0.36 eV (33%)"}, "vibrations": "calculated", "desorption": {"log10_prefactor_per_second_at_250_C": 19.2, "log10_rate_constant_per_second": {"r²SCAN+rVV10": [7.8, 11.4], "rev-vdW-DF2": [9.1, 11.1, 12.4], "optB88-vdW": [4.9, 7.6, 9.5], "HSE06-D3(BJ)": [6.8, 9.2, 10.8], "ωB97M-V": [8.3, 10.4, 11.8]}}}, "fastest_reaction_by_r²SCAN+rVV10_at_250_C": {"equation": "O–H* + RuCpEt(CO)₂ → O–Ru(C₅H₅)(CO)₂* + C₂H₆", "doubts": ["Its top is the highest structure on the lowest way through all that DFT's search calculated, and may be no true saddle.", "Some of these results are doubtful; see the notes after them."], "sort": "exchange of its Et with the face's O–H", "lengths_at_its_top_Å": {"O–H, parting": 1.42, "Ru–C, parting": 2.34, "H–C, forming": 1.39, "Ru–O, forming": 3.1}, "barrier_eV": {"r²SCAN+rVV10": 1.19, "rev-vdW-DF2": 1.11, "optB88-vdW": 1.16, "HSE06-D3(BJ)": 1.22, "ωB97M-V": 1.09, "spread": "0.13 eV (11%)"}, "top_eV": {"r²SCAN+rVV10": 0.11, "rev-vdW-DF2": 0.14, "optB88-vdW": -0.16, "HSE06-D3(BJ)": 0.06, "ωB97M-V": 0.06, "spread": "0.30 eV (273%)"}, "reaction_energy_with_the_by_product_in_the_gas_eV": {"r²SCAN+rVV10": -1.17, "rev-vdW-DF2": -1.12, "optB88-vdW": -1.42, "HSE06-D3(BJ)": -1.27, "ωB97M-V": -1.4, "spread": "0.30 eV (26%)"}, "desorption_barrier_of_the_by_product_eV": {"r²SCAN+rVV10": 0.19, "rev-vdW-DF2": 0.16, "optB88-vdW": 0.24, "HSE06-D3(BJ)": 0.19, "ωB97M-V": 0.19, "spread": "0.08 eV (42%)"}, "vibrations": "calculated", "log10_prefactor_per_second_at_250_C": 14.1, "notes_on_the_results": {"doubts": ["An approximate top stands in for its transition state, so its rate is rough."]}}, "log10_rate_of_the_fastest_reaction_per_site_per_second": {"r²SCAN+rVV10": [-2.1, -2.0, -1.8], "rev-vdW-DF2": [-2.5, -2.2, -2.0], "optB88-vdW": [1.0, 0.6, 0.4], "HSE06-D3(BJ)": [-1.4], "ωB97M-V": [-1.4, -1.4]}, "other_reactions": [{"equation": "O–H* + RuCpEt(CO)₂ → O–RuEt(CO)₂* + CpH", "doubts": ["Some of these results are doubtful; see the notes after them."], "r²SCAN+rVV10": {"reaction_energy_with_the_by_product_in_the_gas_eV": 1.08, "the_same_with_the_product_settled_to_a_lower_form_which_the_rates_do_not_use_eV": 0.85}, "notes_on_the_results": {"doubts": ["Its rate has the by-product leave before the product takes its settled form, which has more bonds to the face. If the two go together, the reaction may last more readily than its rate says, by up to 2.1 decades in r²SCAN+rVV10 at 250 °C."]}}, {"equation": "RuCpEt(CO)₂ → Ru(C₅H₅)Et(CO)* + CO", "r²SCAN+rVV10": {"reaction_energy_with_the_by_product_in_the_gas_eV": 1.46, "the_same_with_the_product_settled_to_a_lower_form_which_the_rates_do_not_use_eV": 1.31}}], "notes_on_the_results": {"doubts": ["D3's coefficients for Ru switch near these structures, by a step of about 0.08 eV for each such atom, so HSE06-D3(BJ)'s values are less sure."]}}}, "inhibitor_on_the_clean_surfaces": {"TiN(100)": {"cell": "1.16 nm², 104 atoms before the gas, 3×3 k-points and 510 eV", "whole_molecule": {"held_by": "1 bond between its N and the face's Ti", "shortest_distances_Å": {"its N to the face's Ti": 2.53}, "its_most_stretched_bond": "Si–N, by 3%", "bader_charge_of_the_bound_molecule_e": -0.07, "binding_energy_eV": {"r²SCAN+rVV10": -1.21, "rev-vdW-DF2": -0.98, "optB88-vdW": -1.16, "spread": "0.23 eV (19%)"}, "vibrations": "calculated", "desorption": {"log10_prefactor_per_second_at_250_C": 19.3, "log10_rate_constant_per_second": {"r²SCAN+rVV10": [6.1, 8.7, 10.4], "rev-vdW-DF2": [8.9, 10.9, 12.2], "optB88-vdW": [6.8, 9.2, 10.8], "spread": [2.8, 2.2, 1.8]}}}, "fastest_reaction_by_r²SCAN+rVV10_at_250_C": {"equation": "SiMe₃(NMe₂) → C₅H₁₄NSi* + H*, by C–H scission, on the face's metal atoms", "doubts": ["Some of these results are doubtful; see the notes after them."], "sort": "scission of one of its C–H bonds on the face's metal atoms", "lengths_at_its_top_Å": {"C–H, parting": 1.67}, "bader_charge_of_the_gas's_atoms_at_its_end_e": -1.1, "barrier_eV": {"r²SCAN+rVV10": 1.55, "rev-vdW-DF2": 1.55, "optB88-vdW": 1.56, "spread": "0.01 eV (1%)"}, "top_eV": {"r²SCAN+rVV10": 0.33, "rev-vdW-DF2": 0.57, "optB88-vdW": 0.41, "spread": "0.24 eV (73%)"}, "vibrations": "calculated", "log10_prefactor_per_second_at_250_C": 12.3, "notes_on_the_results": {"doubts": ["By r²SCAN+rVV10 at 250 °C its H could return within a second, so its rate holds only if that H is carried off."]}}, "log10_rate_of_the_fastest_reaction_per_site_per_second": {"r²SCAN+rVV10": [-4.5, -4.0], "rev-vdW-DF2": [-7.8, -6.7, -5.9], "optB88-vdW": [-5.9, -4.6]}, "other_reactions": [{"equation": "SiMe₃(NMe₂) → C₅H₁₄NSi* + H*, by C–H scission, with the H going to the face's N", "notes_on_the_results": {"doubts": ["At 250 °C its product mostly falls back."]}}, {"equation": "SiMe₃(NMe₂) → SiMe₃* + NMe₂*", "notes_on_the_results": {"doubts": ["At 250 °C its product mostly falls back."]}}]}, "SiO₂": {"cell": "1.45 nm², 101 atoms before the gas, 1×1 k-points and 540 eV", "whole_molecule": {"held_by": "1 hydrogen bond between its N and the face's H", "shortest_distances_Å": {"its N to the face's H": 1.61}, "its_most_stretched_bond": "Si–N, by 3%", "bader_charge_of_the_bound_molecule_e": 0.12, "binding_energy_eV": {"r²SCAN+rVV10": -1.08, "rev-vdW-DF2": -1.06, "optB88-vdW": -1.3, "HSE06-D3(BJ)": -1.18, "ωB97M-V": -1.06, "spread": "0.24 eV (22%)"}, "vibrations": "calculated", "desorption": {"log10_prefactor_per_second_at_250_C": 18.4, "log10_rate_constant_per_second": {"r²SCAN+rVV10": [6.5, 8.8, 10.3], "rev-vdW-DF2": [6.8, 9.0, 10.5], "optB88-vdW": [4.0, 6.7, 8.6], "HSE06-D3(BJ)": [5.4, 7.9, 9.6], "ωB97M-V": [6.9, 9.1, 10.6], "spread": [2.9, 2.4, 2.0]}}}, "fastest_reaction_by_r²SCAN+rVV10_at_250_C": {"equation": "O–H* + SiMe₃(NMe₂) → O–SiMe₃* + HNMe₂", "doubts": ["Some of these results are doubtful; see the notes after them."], "sort": "exchange of its NMe₂ with the face's O–H", "lengths_at_its_top_Å": {"O–H, parting": 2.16, "H–N, forming": 1.02, "Si–O, forming": 1.93}, "barrier_eV": {"r²SCAN+rVV10": 0.45, "rev-vdW-DF2": 0.48, "optB88-vdW": 0.43, "HSE06-D3(BJ)": 0.54, "ωB97M-V": 0.38, "spread": "0.16 eV (36%)"}, "top_eV": {"r²SCAN+rVV10": -0.64, "rev-vdW-DF2": -0.59, "optB88-vdW": -0.87, "HSE06-D3(BJ)": -0.64, "ωB97M-V": -0.68, "spread": "0.28 eV (44%)"}, "reaction_energy_with_the_by_product_in_the_gas_eV": {"r²SCAN+rVV10": -0.99, "rev-vdW-DF2": -0.92, "optB88-vdW": -1.02, "HSE06-D3(BJ)": -1.01, "ωB97M-V": -1.0, "spread": "0.10 eV (10%)"}, "desorption_barrier_of_the_by_product_eV": {"r²SCAN+rVV10": 0.51, "rev-vdW-DF2": 0.47, "optB88-vdW": 0.66, "HSE06-D3(BJ)": 0.54, "ωB97M-V": 0.54, "spread": "0.19 eV (37%)"}, "vibrations": "calculated", "log10_prefactor_per_second_at_250_C": 12.1, "notes_on_the_results": {"doubts": ["An approximate top stands in for its transition state, so its rate is rough.", "Its top is a saddle that a separate search of ours found, and wasn't converged again here."]}}, "log10_rate_of_the_fastest_reaction_per_site_per_second": {"r²SCAN+rVV10": [4.4, 3.3, 2.6], "rev-vdW-DF2": [3.8, 2.8, 2.2], "optB88-vdW": [5.2, 5.1, 4.4], "HSE06-D3(BJ)": [4.1, 3.3, 2.6], "ωB97M-V": [4.8, 3.7, 2.9], "spread": [1.4, 2.2]}}}, "inhibitor_layers": {"TiN(100)": {"form": "a layer of SiC₅H₁₄N from SiMe₃(NMe₂), held by C–Ti and N–Ti bonds (SiMe₃(NMe₂) → SiC₅H₁₄N* + ½ H₂)", "doubts": ["Some of these results are doubtful; see the notes after them."], "molecules_in_the_cell": 4, "molecules_per_nm2": 2.2, "height_Å": 5.5, "bonds_to_the_face": {"C–Ti": {"for_each_molecule": 1.0, "mean_Å": 2.22}, "N–Ti": {"for_each_molecule": 1.0, "mean_Å": 2.41}}, "share_of_the_face_hidden_from_above": 0.92, "widest_opening_with_one_missing_Å": 5.3, "energy_of_adding_the_first_eV": {"r²SCAN+rVV10": -0.99, "rev-vdW-DF2": -0.67, "optB88-vdW": -0.88, "spread": "0.32 eV (32%)"}, "notes_on_the_results": {"doubts": ["By r²SCAN+rVV10 this form wouldn't be taken up in 100 s at 100 Pa and then stay for a second, between 100 and 300 °C, so the layer may not form.", "The program warned of the cell with 1 molecule (density in vacuum).", "The program warned of the cell with 2 molecules (density in vacuum).", "The program warned of the cell with 3 molecules (density in vacuum).", "The program warned of the cell with 4 molecules (density in vacuum).", "The program warned of the cell with 5 molecules (density in vacuum).", "The program warned of the layer with a hole (density in vacuum)."]}}, "SiO₂": {"form": "a layer of SiC₃H₉ from SiMe₃(NMe₂), held by Si–O bonds, in place of some of the face's H (SiMe₃(NMe₂) + H* → SiC₃H₉* + C₂H₇N)", "molecules_in_the_cell": 4, "molecules_per_nm2": 2.8, "height_Å": 3.1, "bonds_to_the_face": {"Si–O": {"for_each_molecule": 1.0, "mean_Å": 1.67}}, "share_of_the_face_hidden_from_above": 0.79, "widest_opening_from_above_Å": 3.2, "widest_opening_with_one_missing_Å": 5.1, "face's_protons_left_in_the_cell": {"O–H": 2}, "energy_of_adding_the_first_eV": {"r²SCAN+rVV10": -1.06, "rev-vdW-DF2": -0.97, "optB88-vdW": -1.11, "HSE06-D3(BJ)": -1.12, "ωB97M-V": -1.06, "spread": "0.15 eV (14%)"}, "loss_by_heat": {"equation": "C₃H₉OSi* + H* → C₃H₁₀OSi", "doubts": ["Some of these results are doubtful; see the notes after them."], "top_eV": {"r²SCAN+rVV10": 1.49, "rev-vdW-DF2": 1.39, "optB88-vdW": 1.46, "HSE06-D3(BJ)": 1.59, "ωB97M-V": 1.52, "spread": "0.20 eV (13%)"}, "reaction_energy_with_the_by_product_in_the_gas_eV": {"r²SCAN+rVV10": 2.16, "rev-vdW-DF2": 1.95, "optB88-vdW": 2.21, "HSE06-D3(BJ)": 2.31, "ωB97M-V": 2.17, "spread": "0.36 eV (17%)"}, "vibrations": "calculated and estimated", "log10_rate_per_molecule_per_second": {"r²SCAN+rVV10": [-5.6, -1.4, 1.1], "rev-vdW-DF2": [-3.7, -0.4, 1.9], "optB88-vdW": [-6.0, 1.2], "HSE06-D3(BJ)": [-7.2, -2.5, 0.2], "ωB97M-V": [-5.7, 0.8]}, "notes_on_the_results": {"doubts": ["Its top has no imaginary vibration among the atoms that were moved, so it's very flat, or needs more of the face to move.", "A path with a saddle 0.28 eV lower was passed over, for its poorer product or its other stages.", "The step C₃H₉OSi* + H* → C₃H₁₀OSi uses up a cell's 2 remaining acidic H, so by itself it can take at most 2 of its 4 molecules, and only thins the layer.", "The layer is crowded, in that its weakest molecule gains 0.4 eV less than a lone one in r²SCAN+rVV10. Any one molecule's loss can relieve that, so a fast loss may only thin the layer."]}}, "loss_by_H₂": {"equation": "C₃H₉Si* + H₂ → C₃H₁₀Si + H*", "doubts": ["Some of these results are doubtful; see the notes after them."], "top_eV": {"r²SCAN+rVV10": 2.46, "rev-vdW-DF2": 2.38, "optB88-vdW": 2.44, "HSE06-D3(BJ)": 2.45, "ωB97M-V": 2.59, "spread": "0.21 eV (9%)"}, "reaction_energy_with_the_by_product_in_the_gas_eV": {"rev-vdW-DF2": 1.13, "optB88-vdW": 1.4, "HSE06-D3(BJ)": 1.21, "ωB97M-V": 1.29}, "vibrations": "calculated", "log10_rate_per_molecule_per_second": {"rev-vdW-DF2": [-24.9, -19.4, -15.7], "optB88-vdW": [-25.6, -20.0, -16.1], "HSE06-D3(BJ)": [-25.7, -16.2], "ωB97M-V": [-27.4, -21.4, -17.4]}, "notes_on_the_results": {"doubts": ["The layer is crowded, in that its weakest molecule gains 0.4 eV less than a lone one in r²SCAN+rVV10. Any one molecule's loss can relieve that, so a fast loss may only thin the layer."]}}}}, "precursor_on_a_full_layer": {"TiN(100)": "It wasn't calculated, since this layer isn't shown to stay at any of these temperatures, by any of the methods.", "SiO₂": {"note": "These take the layer as given, though r²SCAN+rVV10 doesn't show it to stay at 350 °C.", "cell": "1.45 nm², with 149 atoms in the slab and its layer, 1×1 k-points and a cutoff of 540 eV", "doubts": ["Some of these results are doubtful; see the notes after them."], "whole_molecule": {"held_by": "no bond or hydrogen bond, going by distances", "shortest_distances_Å": {"its H to an inhibitor's H": 2.24}, "height_of_its_Ru_above_the_undisturbed_layer's_highest_heavy_atom_Å": 1.0, "bader_charge_of_the_bound_molecule_e": -0.01, "binding_energy_eV": {"r²SCAN+rVV10": -0.6, "rev-vdW-DF2": -0.49, "optB88-vdW": -0.84, "HSE06-D3(BJ)": -0.62, "ωB97M-V": -0.71, "spread": "0.35 eV (58%)"}, "vibrations": "estimated", "desorption": {"log10_rate_constant_per_second": {"r²SCAN+rVV10": [12.1, "at once", "at once"], "rev-vdW-DF2": ["at once", "at once", "at once"], "optB88-vdW": [9.3, 11.0, 12.1], "HSE06-D3(BJ)": [11.9, "at once", "at once"], "ωB97M-V": [10.8, 12.2, 13.1]}}}, "log10_rate_of_the_fastest_reaction_per_site_per_second": {"r²SCAN+rVV10": [-35.2, -29.1, -24.9], "rev-vdW-DF2": [-38.8, -32.0, -27.3], "optB88-vdW": [-32.7, -27.0, -23.1], "HSE06-D3(BJ)": [-37.6, -31.0, -26.5], "ωB97M-V": [-33.6, -27.8, -23.8], "spread": [6.1, 5.0, 4.2]}, "notes_on_the_results": {"doubts": ["D3's coefficients for Ru switch near these structures, by a step of about 0.12 eV for each such atom, so HSE06-D3(BJ)'s values are less sure."]}}}, "precursor_on_a_layer_with_one_molecule_missing": {"TiN(100)": "It wasn't calculated, since this layer isn't shown to stay at any of these temperatures, by any of the methods.", "SiO₂": {"note": "These take the layer as given, though r²SCAN+rVV10 doesn't show it to stay at 350 °C.", "cell": "1.45 nm², with 137 atoms in the slab and its layer, 1×1 k-points and a cutoff of 540 eV", "doubts": ["Some of these results are doubtful; see the notes after them."], "whole_molecule": {"held_by": "no bond or hydrogen bond, going by distances", "bader_charge_of_the_bound_molecule_e": -0.01, "binding_energy_eV": {"r²SCAN+rVV10": -0.7, "rev-vdW-DF2": -0.67, "optB88-vdW": -0.95, "HSE06-D3(BJ)": -0.81, "ωB97M-V": -0.77, "spread": "0.28 eV (40%)"}, "vibrations": "estimated", "desorption": {"log10_prefactor_per_second_at_250_C": 17.9, "log10_rate_constant_per_second": {"r²SCAN+rVV10": [10.9, 12.3, "at once"], "rev-vdW-DF2": [11.3, 12.6, "at once"], "optB88-vdW": [8.0, 9.9, 11.2], "HSE06-D3(BJ)": [9.6, 11.2, 12.3], "ωB97M-V": [10.1, 11.6, 12.6], "spread": [3.3, 2.7, null]}}}, "fastest_reaction_by_r²SCAN+rVV10_at_250_C": {"equation": "O–H* + RuCpEt(CO)₂ → O–RuEt(CO)₂* + CpH", "sort": "exchange of its C₅H₅ with the face's O–H", "lengths_at_its_top_Å": {"O–H, parting": 1.3, "H–C, forming": 1.33, "Ru–O, forming": 2.16}, "barrier_eV": {"rev-vdW-DF2": 1.89, "optB88-vdW": 1.74, "HSE06-D3(BJ)": 1.97, "ωB97M-V": 2.02}, "reaction_energy_with_the_by_product_in_the_gas_eV": {"r²SCAN+rVV10": 1.44, "rev-vdW-DF2": 1.51, "optB88-vdW": 1.22, "HSE06-D3(BJ)": 1.52, "ωB97M-V": 1.63, "spread": "0.41 eV (28%)"}, "desorption_barrier_of_the_by_product_eV": {"r²SCAN+rVV10": 0.86, "rev-vdW-DF2": 0.7, "optB88-vdW": 0.88, "HSE06-D3(BJ)": 0.83, "ωB97M-V": 1.03, "spread": "0.33 eV (38%)"}, "vibrations": "calculated and estimated", "log10_prefactor_per_second_at_250_C": 12.6}, "log10_rate_of_the_fastest_reaction_per_site_per_second": {"r²SCAN+rVV10": [-13.4, -10.8, -9.2], "rev-vdW-DF2": [-15.5, -12.8, -11.0], "optB88-vdW": [-10.8, -8.8, -7.5], "HSE06-D3(BJ)": [-15.0, -12.3, -10.5], "ωB97M-V": [-16.0, -13.1, -11.2], "spread": [5.2, 4.3, 3.7]}, "other_reactions": [{"equation": "O–H* + RuCpEt(CO)₂ → O–Ru(C₅H₅)(CO)₂* + C₂H₆", "r²SCAN+rVV10": {"reaction_energy_with_the_by_product_in_the_gas_eV": -0.34}}, {"equation": "RuCpEt(CO)₂ → Ru(C₅H₅)Et(CO)* + CO", "r²SCAN+rVV10": {"reaction_energy_with_the_by_product_in_the_gas_eV": 1.68}}], "notes_on_the_results": {"doubts": ["D3's coefficients for Ru switch near these structures, by a step of about 0.11 eV for each such atom, so HSE06-D3(BJ)'s values are less sure."]}}}, "comparison": {"about": "These are calculated steps on ideal slabs, and no forecast of whether or where a film grows, even where the methods agree. A rule that we built on such steps called 22 of 50 published cases of selective deposition rightly (44%), where always saying “no selectivity” gets 25. What follows comes from the same states as the rates above. The precursor's uptake is how often an empty site gains it for at least a second. Where the bound molecule stays that long, every collision is assumed to count, less any that a calculated saddle before that state turns back. Otherwise it's the collisions times the chance of its likeliest reaction that leaves its central atom there. It has a range where a product can fall back or carry that atom off, or where the whole molecule, if it ignored its neighbours, would fill most sites but leaves within a second, as the further step that uses that state up takes a second or no time. Where r²SCAN+rVV10 has a by-product leave within that second, its calculated exit is the further step, and gives no range. By our own criterion the inhibitor stays where a lone molecule takes the layer's form within 100 s at 100 Pa, and then can't return to the gas within a second. A form that loses an H to a metal, or an acidic one to a bare metallic nitride's N or a metal's adsorbed O (whose hop to the metal is assumed), stays instead unless it's over 0.2 eV uphill in free energy, with that H adsorbed or gone as H₂ at 0.1 Pa, and always where we lack the H's energy. The layer is then taken to be complete, unless heat removes one of its molecules, or takes one over the top of a scission on a metal (other than a β hydrogen's), within a second, which may only thin it, and the precursor then has no rate. Nor has it where a form that wouldn't last crosses such a top, or loses one of two fragments other than H, sooner than it returns to the gas. Otherwise, where no form stays the surface is taken to be clean, though a few molecules may still break there, and where only another form does, whose layer wasn't calculated, the precursor has no rate. A layer is full by our own cut-off on what a further molecule gains, and a missing molecule's site is as it was before the inhibitor came. Further bonds, cross-links and reactions of a molecule's leftover ligands are left out, and only a few sorts of loss were searched. A form that has given off a by-product is assumed not to return, though on a hydroxylated oxide it might, by taking a neighbouring OH's proton.", "the_inhibitor's_fate": {"TiN(100)": {"r²SCAN+rVV10": ["reacts too slowly to stay", "reacts too slowly to stay", "reacts too slowly to stay"], "rev-vdW-DF2": ["reacts too slowly to stay", "reacts too slowly to stay", "reacts too slowly to stay"], "optB88-vdW": ["reacts too slowly to stay", "reacts too slowly to stay", "reacts too slowly to stay"]}, "SiO₂": {"r²SCAN+rVV10": ["stays", "stays", "is thinned by heat"], "rev-vdW-DF2": ["stays", "stays", "is thinned by heat"], "optB88-vdW": ["stays", "stays", "is thinned by heat"], "HSE06-D3(BJ)": ["stays", "stays", "is thinned by heat"], "ωB97M-V": ["stays", "stays", "is thinned by heat"]}}, "log10_of_the_precursor's_uptake_on_TiN(100)_over_that_on_SiO₂": {"without the inhibitor": {"r²SCAN+rVV10": [6.3, "4.7 to 6.1", "4.1 to 5.6"], "rev-vdW-DF2": ["2.7 to 4.8", "2.4 to 3.5"], "optB88-vdW": ["2.0 to 3.1", 1.8]}}, "at_250_C": {"the inhibitor": "By r²SCAN+rVV10, on TiN(100) the inhibitor reacts too slowly to stay, and on SiO₂ it stays. On TiN(100) the inhibitor would react in about 10^4.5 s, so a longer dose or a slightly lower barrier would leave some of it. On SiO₂ the inhibitor's own barrier is rough, as its top is no saddle. On SiO₂ heat removes a better-held molecule of the layer in very roughly 10^1 s (C₃H₉OSi* + H* → C₃H₁₀OSi, +2.2 eV), but that uses up the acidic H, and so only thins it. What that leaves can differ from the calculated gap. On SiO₂ one more molecule would still lower the free energy, by about 0.5 eV. On SiO₂ our full layer is denser than most measured trimethylsilyl layers on silica, so a real one may block far less.", "without the inhibitor": "By r²SCAN+rVV10, on TiN(100) the precursor is taken up by reacting (RuCpEt(CO)₂ → Ru(C₅H₅)(CO)₂* + Et*), at about 10^3 s⁻¹, or at about 10^4 s⁻¹ if the whole molecule, which fills most sites but leaves within a second, is used up at once. On TiN(100) that uptake is an empty site's, but most sites hold the whole molecule, and so react at about 10^1 s⁻¹. On SiO₂ the precursor is taken up by reacting (O–H* + RuCpEt(CO)₂ → O–Ru(C₅H₅)(CO)₂* + C₂H₆), at very roughly 10^-2 s⁻¹. On SiO₂ the top is approximate, so the rate is rough. Its calculated uptake is at least tenfold faster on TiN(100) by all 3 methods. It's over 1 s⁻¹ on both by optB88-vdW."}}}